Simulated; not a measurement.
{"material": "amorphous Y₀.₈Si₀.₂O₁.₆ on 4H-SiC", "family": "amorphous insulators on GaN and silicon carbide", "design": {"channel": "4H-SiC", "host": "Y", "guest": "Si", "share": 0.2, "nitrogen": 0}, "what": "one periodic stack of amorphous Y₀.₈Si₀.₂O₁.₆ and 4H-SiC(0001), with two interfaces", "formula": "Y28C120H24O68Si127", "method": "Quenched from the melt with the learned potential PET-MAD, and partly relaxed in r²SCAN with the channel's inner planes held. The barriers use this stack's line-up, HSE06 edges for the channel, and dielectric-dependent PBE0 edges for the vibrating glass. The channel is two mirrored halves, whose backs are capped with hydrogen and face each other across a gap.", "check_against_measurements": {"summary": "Barriers for holes were compared with 18 photoemission values from three groups, mostly of simple oxides on GaN. A change of insulator within one group's values was 0.63 eV off, against 1.03 eV for predicting no change, but among the metal oxides alone it was hardly better than predicting no change. Barriers for electrons failed the same check (1.6 eV off, no better than no change), and oxynitrides, the interface's own dipole and the other properties are unchecked.", "properties": {"barrier for holes": {"bar": "missed, with an error in a change of 0.63 eV, where 0.5 was allowed and predicting no change gives 1.03", "least_change_taken_as_resolved": "0.65 eV"}}, "failed": {"barrier for electrons": "an error in a change of 1.63 eV, against a bar of 0.50 and 1.60 for predicting no change"}}, "known_limit": "Against 12 measured cases on GaN and SiC, ten of this method's conduction edges were within about 0.8 eV, as often high as low. MgO's was about 3 eV too low, and that of an oxide of Al and Ti 1.5 eV too high. So a change in the barrier for electrons between insulators was no better than predicting none.", "caveats": ["By our own rule, a cell is partly crystallised if its cations' strongest Bragg peak is over half a perfect crystal's. Glassy ones have 0.15 to 0.4 of it, and some lie between.", "The hybrid's gaps of these glasses can miss those of real films by about 2 eV either way. Silica's is 9.9 eV against a measured 8.9 (Afanas'ev and Stesmans, 2000), and MgO's barriers on GaN are 2.3 eV for holes and 0.1 for electrons, against a measured 1.2 and 2.8 (Supardan and colleagues, 2019)."], "quench_ps": 13.8, "partly_crystallised": false, "strongest_bragg_peak_of_the_cations": 0.355, "barriers_ev": {"electrons": 0.776, "holes": 2.355}, "r2scan_gap_at_one_k_point_ev": 2.756, "largest_force_left_ev_angstrom": 0.063, "structure_from_learned_potential": {"lattice_angstrom": [[9.228, 5.328, 0.0], [-9.228, 5.328, 0.0], [0.0, 0.0, 44.32]], "sites_fractional": [["Si", 0.0016, 0.5006, 0.619], ["Si", 0.1717, 0.8327, 0.6196], ["Si", 0.0038, 0.0024, 0.6188], ["Si", 0.1637, 0.3321, 0.6187], ["Si", 0.3389, 0.6693, 0.6185], ["Si", 0.3363, 0.169, 0.6195], ["Si", 0.5025, 0.5023, 0.619], ["Si", 0.6763, 0.8352, 0.6172], ["Si", 0.5079, 0.0014, 0.6189], ["Si", 0.6698, 0.3385, 0.6201], ["Si", 0.8375, 0.6671, 0.6172], ["Si", 0.8352, 0.1701, 0.6177], ["C", 0.1703, 0.6676, 0.6047], ["C", 0.3376, 0.0013, 0.6058], ["C", 0.1697, 0.168, 0.6047], ["C", 0.3342, 0.4994, 0.6052], ["C", 0.506, 0.8349, 0.6041], ["C", 0.5021, 0.3352, 0.6053], ["C", 0.6692, 0.6652, 0.6037], ["C", 0.8392, 0.0044, 0.6038], ["C", 0.6685, 0.171, 0.6047], ["C", 0.8354, 0.5, 0.6042], ["C", 0.0054, 0.8357, 0.6049], ["C", 0.0016, 0.3351, 0.6038], ["Si", 0.1671, 0.6669, 0.5619], ["Si", 0.3339, 0.0001, 0.5622], ["Si", 0.1671, 0.1669, 0.5618], ["Si", 0.3333, 0.4997, 0.5619], ["Si", 0.5008, 0.8337, 0.5616], ["Si", 0.5004, 0.3336, 0.5621], ["Si", 0.6666, 0.6659, 0.5613], ["Si", 0.8345, 0.001, 0.5614], ["Si", 0.6668, 0.1677, 0.5619], ["Si", 0.8334, 0.4994, 0.5617], ["Si", 0.0012, 0.8339, 0.5618], ["Si", 0.0003, 0.3338, 0.5615], ["C", 0.1667, 0.5, 0.5474], ["C", 0.3333, 0.8333, 0.5474], ["C", 0.1667, 1.0, 0.5474], ["C", 0.3333, 0.3333, 0.5474], ["C", 0.5, 0.6667, 0.5474], ["C", 0.5, 0.1667, 0.5474], ["C", 0.6667, 0.5, 0.5474], ["C", 0.8333, 0.8333, 0.5474], ["C", 0.6667, 1.0, 0.5474], ["C", 0.8333, 0.3333, 0.5474], ["C", 0.0, 0.6667, 0.5474], ["C", 0.0, 0.1667, 0.5474], ["Si", 0.1667, 0.5, 0.5047], ["Si", 0.3333, 0.8333, 0.5047], ["Si", 0.1667, 1.0, 0.5047], ["Si", 0.3333, 0.3333, 0.5047], ["Si", 0.5, 0.6667, 0.5047], ["Si", 0.5, 0.1667, 0.5047], ["Si", 0.6667, 0.5, 0.5047], ["Si", 0.8333, 0.8333, 0.5047], ["Si", 0.6667, 1.0, 0.5047], ["Si", 0.8333, 0.3333, 0.5047], ["Si", 0.0, 0.6667, 0.5047], ["Si", 0.0, 0.1667, 0.5047], ["C", 0.1667, 0.6667, 0.4905], ["C", 0.3333, 0.0, 0.4905], ["C", 0.1667, 0.1667, 0.4905], ["C", 0.3333, 0.5, 0.4905], ["C", 0.5, 0.8333, 0.4905], ["C", 0.5, 0.3333, 0.4905], ["C", 0.6667, 0.6667, 0.4905], ["C", 0.8333, 0.0, 0.4905], ["C", 0.6667, 0.1667, 0.4905], ["C", 0.8333, 0.5, 0.4905], ["C", 0.0, 0.8333, 0.4905], ["C", 0.0, 0.3333, 0.4905], ["Si", 0.1667, 0.6667, 0.4479], ["Si", 0.3333, 0.0, 0.4479], ["Si", 0.1667, 0.1667, 0.4479], ["Si", 0.3333, 0.5, 0.4479], ["Si", 0.5, 0.8333, 0.4479], ["Si", 0.5, 0.3333, 0.4479], ["Si", 0.6667, 0.6667, 0.4479], ["Si", 0.8333, 0.0, 0.4479], ["Si", 0.6667, 0.1667, 0.4479], ["Si", 0.8333, 0.5, 0.4479], ["Si", 0.0, 0.8333, 0.4479], ["Si", 0.0, 0.3333, 0.4479], ["C", 1.0, 0.5, 0.4338], ["C", 0.1667, 0.8333, 0.4338], ["C", 0.0, 0.0, 0.4338], ["C", 0.1667, 0.3333, 0.4338], ["C", 0.3333, 0.6667, 0.4338], ["C", 0.3333, 0.1667, 0.4338], ["C", 0.5, 0.5, 0.4338], ["C", 0.6667, 0.8333, 0.4338], ["C", 0.5, 1.0, 0.4338], ["C", 0.6667, 0.3333, 0.4338], ["C", 0.8333, 0.6667, 0.4338], ["C", 0.8333, 0.1667, 0.4338], ["Si", 1.0, 0.5, 0.3911], ["Si", 0.1667, 0.8333, 0.3911], ["Si", 0.0, 0.0, 0.3911], ["Si", 0.1667, 0.3333, 0.3911], ["Si", 0.3333, 0.6667, 0.3911], ["Si", 0.3333, 0.1667, 0.3911], ["Si", 0.5, 0.5, 0.3911], ["Si", 0.6667, 0.8333, 0.3911], ["Si", 0.5, 1.0, 0.3911], ["Si", 0.6667, 0.3333, 0.3911], ["Si", 0.8333, 0.6667, 0.3911], ["Si", 0.8333, 0.1667, 0.3911], ["C", 0.1667, 0.6667, 0.3769], ["C", 0.3333, 0.0, 0.3769], ["C", 0.1667, 0.1667, 0.3769], ["C", 0.3333, 0.5, 0.3769], ["C", 0.5, 0.8333, 0.3769], ["C", 0.5, 0.3333, 0.3769], ["C", 0.6667, 0.6667, 0.3769], ["C", 0.8333, 0.0, 0.3769], ["C", 0.6667, 0.1667, 0.3769], ["C", 0.8333, 0.5, 0.3769], ["C", 0.0, 0.8333, 0.3769], ["C", 0.0, 0.3333, 0.3769], ["H", 0.1667, 0.6667, 0.3527], ["H", 0.3333, 0.0, 0.3527], ["H", 0.1667, 0.1667, 0.3527], ["H", 0.3333, 0.5, 0.3527], ["H", 0.5, 0.8333, 0.3527], ["H", 0.5, 0.3333, 0.3527], ["H", 0.6667, 0.6667, 0.3527], ["H", 0.8333, 0.0, 0.3527], ["H", 0.6667, 0.1667, 0.3527], ["H", 0.8333, 0.5, 0.3527], ["H", 0.0, 0.8333, 0.3527], ["H", 0.0, 0.3333, 0.3527], ["Si", 0.0024, 0.4994, 0.0008], ["Si", 0.1592, 0.8238, 0.0005], ["Si", 0.0034, 0.0026, 0.0008], ["Si", 0.1671, 0.3361, 0.0021], ["Si", 0.3331, 0.6681, 0.9989], ["Si", 0.3352, 0.1764, 0.0014], ["Si", 0.498, 0.5026, 0.001], ["Si", 0.6648, 0.8366, 0.9997], ["Si", 0.4977, 0.0016, 0.9967], ["Si", 0.6656, 0.3353, 0.9987], ["Si", 0.8295, 0.671, 0.0], ["Si", 0.8288, 0.1656, 0.9984], ["C", 0.1672, 0.665, 0.0151], ["C", 0.3295, 0.0014, 0.0114], ["C", 0.1676, 0.1701, 0.0152], ["C", 0.3324, 0.5022, 0.015], ["C", 0.4984, 0.8371, 0.0133], ["C", 0.5015, 0.3375, 0.0148], ["C", 0.6634, 0.6688, 0.0141], ["C", 0.8341, 0.0018, 0.0135], ["C", 0.6635, 0.1665, 0.013], ["C", 0.834, 0.503, 0.013], ["C", 0.9983, 0.8336, 0.0148], ["C", 0.9974, 0.3305, 0.014], ["Si", 0.1669, 0.6664, 0.0571], ["Si", 0.3331, 0.0003, 0.056], ["Si", 0.1669, 0.1672, 0.0576], ["Si", 0.3333, 0.5009, 0.0572], ["Si", 0.4998, 0.8345, 0.0562], ["Si", 0.5005, 0.334, 0.0572], ["Si", 0.666, 0.6671, 0.0568], ["Si", 0.8331, 0.0004, 0.0564], ["Si", 0.6659, 0.1661, 0.056], ["Si", 0.8334, 0.5006, 0.0563], ["Si", 0.9995, 0.833, 0.0571], ["Si", 0.9992, 0.3325, 0.0569], ["C", 0.1667, 0.5, 0.0709], ["C", 0.3333, 0.8333, 0.0709], ["C", 0.1667, 1.0, 0.0709], ["C", 0.3333, 0.3333, 0.0709], ["C", 0.5, 0.6667, 0.0709], ["C", 0.5, 0.1667, 0.0709], ["C", 0.6667, 0.5, 0.0709], ["C", 0.8333, 0.8333, 0.0709], ["C", 0.6667, 1.0, 0.0709], ["C", 0.8333, 0.3333, 0.0709], ["C", 0.0, 0.6667, 0.0709], ["C", 0.0, 0.1667, 0.0709], ["Si", 0.1667, 0.5, 0.1136], ["Si", 0.3333, 0.8333, 0.1136], ["Si", 0.1667, 1.0, 0.1136], ["Si", 0.3333, 0.3333, 0.1136], ["Si", 0.5, 0.6667, 0.1136], ["Si", 0.5, 0.1667, 0.1136], ["Si", 0.6667, 0.5, 0.1136], ["Si", 0.8333, 0.8333, 0.1136], ["Si", 0.6667, 1.0, 0.1136], ["Si", 0.8333, 0.3333, 0.1136], ["Si", 0.0, 0.6667, 0.1136], ["Si", 0.0, 0.1667, 0.1136], ["C", 0.1667, 0.6667, 0.1279], ["C", 0.3333, 0.0, 0.1279], ["C", 0.1667, 0.1667, 0.1279], ["C", 0.3333, 0.5, 0.1279], ["C", 0.5, 0.8333, 0.1279], ["C", 0.5, 0.3333, 0.1279], ["C", 0.6667, 0.6667, 0.1279], ["C", 0.8333, 0.0, 0.1279], ["C", 0.6667, 0.1667, 0.1279], ["C", 0.8333, 0.5, 0.1279], ["C", 0.0, 0.8333, 0.1279], ["C", 0.0, 0.3333, 0.1279], ["Si", 0.1667, 0.6667, 0.1704], ["Si", 0.3333, 0.0, 0.1704], ["Si", 0.1667, 0.1667, 0.1704], ["Si", 0.3333, 0.5, 0.1704], ["Si", 0.5, 0.8333, 0.1704], ["Si", 0.5, 0.3333, 0.1704], ["Si", 0.6667, 0.6667, 0.1704], ["Si", 0.8333, 0.0, 0.1704], ["Si", 0.6667, 0.1667, 0.1704], ["Si", 0.8333, 0.5, 0.1704], ["Si", 0.0, 0.8333, 0.1704], ["Si", 0.0, 0.3333, 0.1704], ["C", 1.0, 0.5, 0.1845], ["C", 0.1667, 0.8333, 0.1845], ["C", 0.0, 0.0, 0.1845], ["C", 0.1667, 0.3333, 0.1845], ["C", 0.3333, 0.6667, 0.1845], ["C", 0.3333, 0.1667, 0.1845], ["C", 0.5, 0.5, 0.1845], ["C", 0.6667, 0.8333, 0.1845], ["C", 0.5, 1.0, 0.1845], ["C", 0.6667, 0.3333, 0.1845], ["C", 0.8333, 0.6667, 0.1845], ["C", 0.8333, 0.1667, 0.1845], ["Si", 1.0, 0.5, 0.2272], ["Si", 0.1667, 0.8333, 0.2272], ["Si", 0.0, 0.0, 0.2272], ["Si", 0.1667, 0.3333, 0.2272], ["Si", 0.3333, 0.6667, 0.2272], ["Si", 0.3333, 0.1667, 0.2272], ["Si", 0.5, 0.5, 0.2272], ["Si", 0.6667, 0.8333, 0.2272], ["Si", 0.5, 1.0, 0.2272], ["Si", 0.6667, 0.3333, 0.2272], ["Si", 0.8333, 0.6667, 0.2272], ["Si", 0.8333, 0.1667, 0.2272], ["C", 0.1667, 0.6667, 0.2415], ["C", 0.3333, 0.0, 0.2415], ["C", 0.1667, 0.1667, 0.2415], ["C", 0.3333, 0.5, 0.2415], ["C", 0.5, 0.8333, 0.2415], ["C", 0.5, 0.3333, 0.2415], ["C", 0.6667, 0.6667, 0.2415], ["C", 0.8333, 0.0, 0.2415], ["C", 0.6667, 0.1667, 0.2415], ["C", 0.8333, 0.5, 0.2415], ["C", 0.0, 0.8333, 0.2415], ["C", 0.0, 0.3333, 0.2415], ["H", 0.1667, 0.6667, 0.2656], ["H", 0.3333, 0.0, 0.2656], ["H", 0.1667, 0.1667, 0.2656], ["H", 0.3333, 0.5, 0.2656], ["H", 0.5, 0.8333, 0.2656], ["H", 0.5, 0.3333, 0.2656], ["H", 0.6667, 0.6667, 0.2656], ["H", 0.8333, 0.0, 0.2656], ["H", 0.6667, 0.1667, 0.2656], ["H", 0.8333, 0.5, 0.2656], ["H", 0.0, 0.8333, 0.2656], ["H", 0.0, 0.3333, 0.2656], ["O", 0.8628, 0.0928, 0.8475], ["O", 0.476, 0.4883, 0.9638], ["O", 0.3378, 0.9029, 0.8476], ["Y", 0.1686, 0.6116, 0.6881], ["Y", 0.0145, 0.5832, 0.8088], ["Y", 0.6178, 0.1986, 0.9236], ["O", 0.0099, 0.6438, 0.8563], ["O", 0.9741, 0.3273, 0.71], ["O", 0.3743, 0.8574, 0.7798], ["O", 0.7221, 0.0331, 0.7086], ["O", 0.6265, 0.6723, 0.8033], ["O", 0.5193, 0.9996, 0.656], ["O", 0.5467, 0.7299, 0.7378], ["O", 0.3376, 0.175, 0.6571], ["O", 0.5778, 0.2899, 0.8834], ["O", 0.3757, 0.839, 0.7096], ["Y", 0.7324, 0.8134, 0.8523], ["O", 0.014, 0.4932, 0.9641], ["Si", 0.3344, 0.355, 0.9482], ["O", 0.5522, 0.3859, 0.803], ["O", 0.1405, 0.7965, 0.9639], ["O", 0.0037, 0.8224, 0.9113], ["O", 0.8421, 0.3994, 0.9137], ["O", 0.4247, 0.4834, 0.8415], ["Y", 0.9435, 0.6165, 0.9363], ["O", 0.0096, 0.5074, 0.7605], ["O", 0.6728, 0.3528, 0.6577], ["O", 0.2584, 0.0929, 0.8325], ["O", 0.5327, 0.9803, 0.8948], ["O", 0.0227, 0.9878, 0.7645], ["O", 0.297, 0.519, 0.7116], ["O", 0.2142, 0.5815, 0.8195], ["Y", 0.5558, 0.3128, 0.7569], ["O", 0.1759, 0.8301, 0.6575], ["O", 0.957, 0.8971, 0.8383], ["Y", 0.1051, 0.3704, 0.7511], ["O", 0.8002, 0.7518, 0.7132], ["Si", 0.5747, 0.5208, 0.8229], ["O", 0.5979, 0.1539, 0.7816], ["O", 0.5431, 0.8454, 0.8415], ["O", 0.3421, 0.5065, 0.768], ["Y", 0.7917, 0.1617, 0.8056], ["Y", 0.4293, 0.7076, 0.7991], ["Y", 0.7973, 0.443, 0.8655], ["Y", 0.2394, 0.4992, 0.8606], ["O", 0.8341, 0.1767, 0.6544], ["Y", 0.993, 0.3205, 0.9321], ["O", 0.2785, 0.0557, 0.896], ["O", 0.3371, 0.6666, 0.9627], ["O", 0.0019, 0.5008, 0.6555], ["Si", 0.1663, 0.0769, 0.7434], ["O", 0.7068, 0.9518, 0.7793], ["O", 0.334, 0.2066, 0.9629], ["O", 0.7648, 0.4451, 0.7272], ["Y", 0.197, 0.99, 0.9387], ["O", 0.3089, 0.1407, 0.7655], ["O", 0.6962, 0.8342, 0.6532], ["O", 0.0059, 0.2364, 0.7892], ["O", 0.8266, 0.1681, 0.9613], ["Y", 0.7826, 0.8025, 0.7611], ["O", 0.6545, 0.3344, 0.9626], ["Y", 0.4933, 0.8042, 0.9295], ["O", 0.007, 0.0043, 0.6564], ["Y", 0.8451, 0.8869, 0.9306], ["Y", 0.6853, 0.5434, 0.688], ["O", 0.4907, 0.0005, 0.9591], ["O", 0.3483, 0.6751, 0.6554], ["Y", 0.3665, 0.2543, 0.8709], ["Si", 0.4263, 0.5595, 0.7363], ["O", 0.667, 0.8418, 0.9629], ["Y", 0.7523, 0.2594, 0.6926], ["O", 0.5389, 0.1616, 0.7188], ["Si", 0.4437, 0.8664, 0.8674], ["Y", 0.3166, 0.3385, 0.6846], ["Y", 0.9965, 0.8286, 0.6859], ["Y", 0.1215, 0.8784, 0.8648], ["O", 0.8462, 0.3769, 0.8234], ["O", 0.5023, 0.5008, 0.657], ["O", 0.024, 0.0095, 0.9642], ["Y", 0.3861, 0.0352, 0.8044], ["O", 0.0181, 0.6637, 0.7139], ["O", 0.1767, 0.9855, 0.7154], ["O", 0.1546, 0.2071, 0.7246], ["O", 0.0165, 0.3537, 0.8806], ["O", 0.6722, 0.7988, 0.8992], ["Si", 0.9867, 0.1901, 0.8724], ["Y", 0.0743, 0.0961, 0.8133], ["O", 0.842, 0.6671, 0.6541], ["O", 0.4957, 0.4583, 0.7243], ["Y", 0.3652, 0.0132, 0.6872], ["O", 0.3511, 0.7101, 0.886], ["O", 0.9548, 0.111, 0.9053], ["Y", 0.9463, 0.1282, 0.6883], ["O", 0.3174, 0.3564, 0.9127], ["O", 0.1508, 0.32, 0.6561], ["O", 0.7008, 0.5776, 0.8489], ["Si", 0.9204, 0.573, 0.7426], ["O", 0.8858, 0.6541, 0.7699], ["Y", 0.5486, 0.8269, 0.6846], ["O", 0.8248, 0.6851, 0.9632], ["O", 0.183, 0.3388, 0.9638], ["O", 0.1437, 0.239, 0.8567], ["Y", 0.5544, 0.9742, 0.7467]]}, "structure_after_r2scan": {"lattice_angstrom": [[9.228, 5.328, 0.0], [-9.228, 5.328, 0.0], [0.0, 0.0, 44.32]], "sites_fractional": [["Si", 0.0003, 0.4989, 0.6187], ["Si", 0.1695, 0.8304, 0.6193], ["Si", 0.0027, 0.0009, 0.6187], ["Si", 0.1627, 0.3308, 0.6184], ["Si", 0.3369, 0.6672, 0.6181], ["Si", 0.3351, 0.1671, 0.6192], ["Si", 0.5004, 0.5004, 0.619], ["Si", 0.6753, 0.8346, 0.6173], ["Si", 0.5068, 0.9997, 0.6189], ["Si", 0.6685, 0.3364, 0.6197], ["Si", 0.8347, 0.6646, 0.617], ["Si", 0.8345, 0.1684, 0.6175], ["C", 0.1689, 0.6661, 0.6044], ["C", 0.3364, 0.9996, 0.6058], ["C", 0.1688, 0.1666, 0.6046], ["C", 0.3332, 0.4982, 0.6049], ["C", 0.5048, 0.8335, 0.6042], ["C", 0.5011, 0.3339, 0.6051], ["C", 0.6674, 0.6643, 0.6038], ["C", 0.8383, 0.003, 0.6037], ["C", 0.6677, 0.1692, 0.6047], ["C", 0.8343, 0.4987, 0.604], ["C", 0.0032, 0.8336, 0.6049], ["C", 0.0004, 0.3336, 0.6037], ["Si", 0.1668, 0.6665, 0.5618], ["Si", 0.3338, 0.9998, 0.5622], ["Si", 0.1669, 0.1666, 0.5618], ["Si", 0.3332, 0.4994, 0.5619], ["Si", 0.5007, 0.8334, 0.5617], ["Si", 0.5003, 0.3335, 0.562], ["Si", 0.6661, 0.6656, 0.5614], ["Si", 0.8345, 0.0008, 0.5614], ["Si", 0.6667, 0.1674, 0.5618], ["Si", 0.8331, 0.4991, 0.5616], ["Si", 0.0008, 0.8335, 0.5618], ["Si", 0.0001, 0.3334, 0.5615], ["C", 0.1667, 0.5, 0.5474], ["C", 0.3333, 0.8333, 0.5474], ["C", 0.1667, 1.0, 0.5474], ["C", 0.3333, 0.3333, 0.5474], ["C", 0.5, 0.6667, 0.5474], ["C", 0.5, 0.1667, 0.5474], ["C", 0.6667, 0.5, 0.5474], ["C", 0.8333, 0.8333, 0.5474], ["C", 0.6667, 1.0, 0.5474], ["C", 0.8333, 0.3333, 0.5474], ["C", 0.0, 0.6667, 0.5474], ["C", 0.0, 0.1667, 0.5474], ["Si", 0.1667, 0.5, 0.5047], ["Si", 0.3333, 0.8333, 0.5047], ["Si", 0.1667, 1.0, 0.5047], ["Si", 0.3333, 0.3333, 0.5047], ["Si", 0.5, 0.6667, 0.5047], ["Si", 0.5, 0.1667, 0.5047], ["Si", 0.6667, 0.5, 0.5047], ["Si", 0.8333, 0.8333, 0.5047], ["Si", 0.6667, 1.0, 0.5047], ["Si", 0.8333, 0.3333, 0.5047], ["Si", 0.0, 0.6667, 0.5047], ["Si", 0.0, 0.1667, 0.5047], ["C", 0.1667, 0.6667, 0.4905], ["C", 0.3333, 0.0, 0.4905], ["C", 0.1667, 0.1667, 0.4905], ["C", 0.3333, 0.5, 0.4905], ["C", 0.5, 0.8333, 0.4905], ["C", 0.5, 0.3333, 0.4905], ["C", 0.6667, 0.6667, 0.4905], ["C", 0.8333, 0.0, 0.4905], ["C", 0.6667, 0.1667, 0.4905], ["C", 0.8333, 0.5, 0.4905], ["C", 0.0, 0.8333, 0.4905], ["C", 0.0, 0.3333, 0.4905], ["Si", 0.1667, 0.6667, 0.4479], ["Si", 0.3333, 0.0, 0.4479], ["Si", 0.1667, 0.1667, 0.4479], ["Si", 0.3333, 0.5, 0.4479], ["Si", 0.5, 0.8333, 0.4479], ["Si", 0.5, 0.3333, 0.4479], ["Si", 0.6667, 0.6667, 0.4479], ["Si", 0.8333, 0.0, 0.4479], ["Si", 0.6667, 0.1667, 0.4479], ["Si", 0.8333, 0.5, 0.4479], ["Si", 0.0, 0.8333, 0.4479], ["Si", 0.0, 0.3333, 0.4479], ["C", 1.0, 0.5, 0.4338], ["C", 0.1667, 0.8333, 0.4338], ["C", 0.0, 0.0, 0.4338], ["C", 0.1667, 0.3333, 0.4338], ["C", 0.3333, 0.6667, 0.4338], ["C", 0.3333, 0.1667, 0.4338], ["C", 0.5, 0.5, 0.4338], ["C", 0.6667, 0.8333, 0.4338], ["C", 0.5, 1.0, 0.4338], ["C", 0.6667, 0.3333, 0.4338], ["C", 0.8333, 0.6667, 0.4338], ["C", 0.8333, 0.1667, 0.4338], ["Si", 1.0, 0.5, 0.3911], ["Si", 0.1667, 0.8333, 0.3911], ["Si", 0.0, 0.0, 0.3911], ["Si", 0.1667, 0.3333, 0.3911], ["Si", 0.3333, 0.6667, 0.3911], ["Si", 0.3333, 0.1667, 0.3911], ["Si", 0.5, 0.5, 0.3911], ["Si", 0.6667, 0.8333, 0.3911], ["Si", 0.5, 1.0, 0.3911], ["Si", 0.6667, 0.3333, 0.3911], ["Si", 0.8333, 0.6667, 0.3911], ["Si", 0.8333, 0.1667, 0.3911], ["C", 0.1667, 0.6667, 0.3769], ["C", 0.3333, 0.0, 0.3769], ["C", 0.1667, 0.1667, 0.3769], ["C", 0.3333, 0.5, 0.3769], ["C", 0.5, 0.8333, 0.3769], ["C", 0.5, 0.3333, 0.3769], ["C", 0.6667, 0.6667, 0.3769], ["C", 0.8333, 0.0, 0.3769], ["C", 0.6667, 0.1667, 0.3769], ["C", 0.8333, 0.5, 0.3769], ["C", 0.0, 0.8333, 0.3769], ["C", 0.0, 0.3333, 0.3769], ["H", 0.1667, 0.6667, 0.3527], ["H", 0.3333, 0.0, 0.3527], ["H", 0.1667, 0.1667, 0.3527], ["H", 0.3333, 0.5, 0.3527], ["H", 0.5, 0.8333, 0.3527], ["H", 0.5, 0.3333, 0.3527], ["H", 0.6667, 0.6667, 0.3527], ["H", 0.8333, 0.0, 0.3527], ["H", 0.6667, 0.1667, 0.3527], ["H", 0.8333, 0.5, 0.3527], ["H", 0.0, 0.8333, 0.3527], ["H", 0.0, 0.3333, 0.3527], ["Si", 0.0015, 0.4979, 0.0006], ["Si", 0.1579, 0.8222, 0.0003], ["Si", 0.0016, 0.0011, 0.0007], ["Si", 0.1664, 0.3346, 0.002], ["Si", 0.3317, 0.6661, 0.9989], ["Si", 0.334, 0.1742, 0.0012], ["Si", 0.4966, 0.5006, 0.0008], ["Si", 0.6635, 0.8346, 0.9998], ["Si", 0.4967, 0.9998, 0.9967], ["Si", 0.6645, 0.334, 0.9986], ["Si", 0.8282, 0.6695, 0.0001], ["Si", 0.8273, 0.1638, 0.9984], ["C", 0.1661, 0.6638, 0.0149], ["C", 0.3285, 0.9998, 0.0112], ["C", 0.1665, 0.1684, 0.015], ["C", 0.3316, 0.5008, 0.0149], ["C", 0.4975, 0.8354, 0.0133], ["C", 0.5004, 0.3358, 0.0146], ["C", 0.662, 0.6669, 0.014], ["C", 0.8327, 0.0003, 0.0134], ["C", 0.6626, 0.1656, 0.0129], ["C", 0.8331, 0.5017, 0.0129], ["C", 0.9974, 0.8326, 0.0147], ["C", 0.9967, 0.3292, 0.0138], ["Si", 0.1667, 0.6661, 0.057], ["Si", 0.3327, 0.9999, 0.0559], ["Si", 0.1666, 0.1669, 0.0574], ["Si", 0.3331, 0.5006, 0.0571], ["Si", 0.4996, 0.8341, 0.0561], ["Si", 0.5002, 0.3337, 0.057], ["Si", 0.6655, 0.6665, 0.0568], ["Si", 0.833, 0.0001, 0.0564], ["Si", 0.6657, 0.1658, 0.0559], ["Si", 0.8333, 0.5003, 0.0562], ["Si", 0.9993, 0.8328, 0.0569], ["Si", 0.9991, 0.3322, 0.0568], ["C", 0.1667, 0.5, 0.0709], ["C", 0.3333, 0.8333, 0.0709], ["C", 0.1667, 1.0, 0.0709], ["C", 0.3333, 0.3333, 0.0709], ["C", 0.5, 0.6667, 0.0709], ["C", 0.5, 0.1667, 0.0709], ["C", 0.6667, 0.5, 0.0709], ["C", 0.8333, 0.8333, 0.0709], ["C", 0.6667, 1.0, 0.0709], ["C", 0.8333, 0.3333, 0.0709], ["C", 0.0, 0.6667, 0.0709], ["C", 0.0, 0.1667, 0.0709], ["Si", 0.1667, 0.5, 0.1136], ["Si", 0.3333, 0.8333, 0.1136], ["Si", 0.1667, 1.0, 0.1136], ["Si", 0.3333, 0.3333, 0.1136], ["Si", 0.5, 0.6667, 0.1136], ["Si", 0.5, 0.1667, 0.1136], ["Si", 0.6667, 0.5, 0.1136], ["Si", 0.8333, 0.8333, 0.1136], ["Si", 0.6667, 1.0, 0.1136], ["Si", 0.8333, 0.3333, 0.1136], ["Si", 0.0, 0.6667, 0.1136], ["Si", 0.0, 0.1667, 0.1136], ["C", 0.1667, 0.6667, 0.1279], ["C", 0.3333, 0.0, 0.1279], ["C", 0.1667, 0.1667, 0.1279], ["C", 0.3333, 0.5, 0.1279], ["C", 0.5, 0.8333, 0.1279], ["C", 0.5, 0.3333, 0.1279], ["C", 0.6667, 0.6667, 0.1279], ["C", 0.8333, 0.0, 0.1279], ["C", 0.6667, 0.1667, 0.1279], ["C", 0.8333, 0.5, 0.1279], ["C", 0.0, 0.8333, 0.1279], ["C", 0.0, 0.3333, 0.1279], ["Si", 0.1667, 0.6667, 0.1704], ["Si", 0.3333, 0.0, 0.1704], ["Si", 0.1667, 0.1667, 0.1704], ["Si", 0.3333, 0.5, 0.1704], ["Si", 0.5, 0.8333, 0.1704], ["Si", 0.5, 0.3333, 0.1704], ["Si", 0.6667, 0.6667, 0.1704], ["Si", 0.8333, 0.0, 0.1704], ["Si", 0.6667, 0.1667, 0.1704], ["Si", 0.8333, 0.5, 0.1704], ["Si", 0.0, 0.8333, 0.1704], ["Si", 0.0, 0.3333, 0.1704], ["C", 1.0, 0.5, 0.1845], ["C", 0.1667, 0.8333, 0.1845], ["C", 0.0, 0.0, 0.1845], ["C", 0.1667, 0.3333, 0.1845], ["C", 0.3333, 0.6667, 0.1845], ["C", 0.3333, 0.1667, 0.1845], ["C", 0.5, 0.5, 0.1845], ["C", 0.6667, 0.8333, 0.1845], ["C", 0.5, 1.0, 0.1845], ["C", 0.6667, 0.3333, 0.1845], ["C", 0.8333, 0.6667, 0.1845], ["C", 0.8333, 0.1667, 0.1845], ["Si", 1.0, 0.5, 0.2272], ["Si", 0.1667, 0.8333, 0.2272], ["Si", 0.0, 0.0, 0.2272], ["Si", 0.1667, 0.3333, 0.2272], ["Si", 0.3333, 0.6667, 0.2272], ["Si", 0.3333, 0.1667, 0.2272], ["Si", 0.5, 0.5, 0.2272], ["Si", 0.6667, 0.8333, 0.2272], ["Si", 0.5, 1.0, 0.2272], ["Si", 0.6667, 0.3333, 0.2272], ["Si", 0.8333, 0.6667, 0.2272], ["Si", 0.8333, 0.1667, 0.2272], ["C", 0.1667, 0.6667, 0.2415], ["C", 0.3333, 0.0, 0.2415], ["C", 0.1667, 0.1667, 0.2415], ["C", 0.3333, 0.5, 0.2415], ["C", 0.5, 0.8333, 0.2415], ["C", 0.5, 0.3333, 0.2415], ["C", 0.6667, 0.6667, 0.2415], ["C", 0.8333, 0.0, 0.2415], ["C", 0.6667, 0.1667, 0.2415], ["C", 0.8333, 0.5, 0.2415], ["C", 0.0, 0.8333, 0.2415], ["C", 0.0, 0.3333, 0.2415], ["H", 0.1667, 0.6667, 0.2656], ["H", 0.3333, 0.0, 0.2656], ["H", 0.1667, 0.1667, 0.2656], ["H", 0.3333, 0.5, 0.2656], ["H", 0.5, 0.8333, 0.2656], ["H", 0.5, 0.3333, 0.2656], ["H", 0.6667, 0.6667, 0.2656], ["H", 0.8333, 0.0, 0.2656], ["H", 0.6667, 0.1667, 0.2656], ["H", 0.8333, 0.5, 0.2656], ["H", 0.0, 0.8333, 0.2656], ["H", 0.0, 0.3333, 0.2656], ["O", 0.8577, 0.0842, 0.8476], ["O", 0.474, 0.4853, 0.9634], ["O", 0.332, 0.894, 0.8479], ["Y", 0.1646, 0.6066, 0.6877], ["Y", 0.0089, 0.5716, 0.8084], ["Y", 0.6163, 0.1936, 0.9243], ["O", 0.0028, 0.6352, 0.8552], ["O", 0.9602, 0.3096, 0.7104], ["O", 0.3639, 0.8448, 0.78], ["O", 0.7102, 0.021, 0.7085], ["O", 0.6182, 0.6597, 0.8031], ["O", 0.5178, 0.9973, 0.6561], ["O", 0.5375, 0.719, 0.7374], ["O", 0.3356, 0.1707, 0.6567], ["O", 0.5725, 0.2788, 0.8834], ["O", 0.3676, 0.8297, 0.7091], ["Y", 0.7246, 0.8017, 0.8526], ["O", 0.0112, 0.4895, 0.9638], ["Si", 0.3328, 0.3513, 0.948], ["O", 0.5434, 0.3721, 0.8036], ["O", 0.137, 0.794, 0.9636], ["O", 0.9971, 0.8142, 0.9109], ["O", 0.8387, 0.3934, 0.9133], ["O", 0.4179, 0.4734, 0.8415], ["Y", 0.9371, 0.6092, 0.9366], ["O", 0.0033, 0.498, 0.7597], ["O", 0.6694, 0.348, 0.6573], ["O", 0.2492, 0.0805, 0.8322], ["O", 0.5278, 0.9731, 0.8947], ["O", 0.0166, 0.9753, 0.7645], ["O", 0.2884, 0.5087, 0.7115], ["O", 0.2074, 0.5686, 0.8198], ["Y", 0.5482, 0.3024, 0.7567], ["O", 0.1718, 0.8256, 0.6571], ["O", 0.9481, 0.8858, 0.8377], ["Y", 0.0951, 0.3578, 0.7507], ["O", 0.7942, 0.7482, 0.7126], ["Si", 0.5672, 0.5094, 0.8229], ["O", 0.5894, 0.142, 0.7811], ["O", 0.5365, 0.8355, 0.8418], ["O", 0.3331, 0.4952, 0.7679], ["Y", 0.7819, 0.1487, 0.8057], ["Y", 0.4215, 0.696, 0.7992], ["Y", 0.7915, 0.4343, 0.8653], ["Y", 0.2346, 0.4901, 0.8612], ["O", 0.832, 0.1717, 0.6543], ["Y", 0.9902, 0.3152, 0.9324], ["O", 0.2692, 0.0475, 0.8956], ["O", 0.3338, 0.6634, 0.9627], ["O", 0.0001, 0.4989, 0.6551], ["Si", 0.1596, 0.0664, 0.7433], ["O", 0.6972, 0.9388, 0.7794], ["O", 0.3321, 0.2028, 0.9624], ["O", 0.7562, 0.4335, 0.7268], ["Y", 0.1905, 0.9859, 0.9386], ["O", 0.3027, 0.1311, 0.7652], ["O", 0.6955, 0.8365, 0.6534], ["O", 0.9944, 0.2227, 0.7887], ["O", 0.8238, 0.1644, 0.9611], ["Y", 0.7755, 0.7921, 0.761], ["O", 0.6552, 0.334, 0.9624], ["Y", 0.49, 0.8, 0.9301], ["O", 0.0065, 0.0016, 0.6562], ["Y", 0.8398, 0.8785, 0.931], ["Y", 0.6801, 0.5355, 0.6876], ["O", 0.49, 0.9977, 0.9591], ["O", 0.344, 0.6718, 0.655], ["Y", 0.3615, 0.2445, 0.8705], ["Si", 0.4173, 0.5484, 0.7362], ["O", 0.6645, 0.8385, 0.9629], ["Y", 0.7418, 0.2468, 0.6919], ["O", 0.5298, 0.1517, 0.7187], ["Si", 0.4378, 0.8575, 0.8677], ["Y", 0.3088, 0.3284, 0.6843], ["Y", 0.9911, 0.8213, 0.6851], ["Y", 0.1136, 0.869, 0.8647], ["O", 0.8398, 0.366, 0.8232], ["O", 0.4973, 0.4972, 0.6571], ["O", 0.02, 0.0073, 0.9638], ["Y", 0.3788, 0.0245, 0.8044], ["O", 0.007, 0.6526, 0.7131], ["O", 0.1712, 0.977, 0.715], ["O", 0.1455, 0.1956, 0.7247], ["O", 0.0121, 0.3445, 0.8808], ["O", 0.6667, 0.7902, 0.8994], ["Si", 0.9818, 0.1808, 0.8726], ["Y", 0.0655, 0.0854, 0.8131], ["O", 0.8349, 0.6614, 0.6539], ["O", 0.4884, 0.4486, 0.7244], ["Y", 0.3594, 0.0056, 0.6865], ["O", 0.3445, 0.7019, 0.8864], ["O", 0.9501, 0.1019, 0.9053], ["Y", 0.9323, 0.1121, 0.6884], ["O", 0.316, 0.3507, 0.9125], ["O", 0.1508, 0.3199, 0.6557], ["O", 0.693, 0.5668, 0.8489], ["Si", 0.9119, 0.5614, 0.742], ["O", 0.8749, 0.6409, 0.7692], ["Y", 0.5408, 0.815, 0.6844], ["O", 0.8222, 0.6823, 0.9632], ["O", 0.182, 0.3361, 0.9635], ["O", 0.1379, 0.229, 0.8565], ["Y", 0.5439, 0.9619, 0.7465]]}, "definitions": "The barrier for holes is the channel's valence edge less the insulator's, and that for electrons is the insulator's conduction edge less the channel's. By our own rule, the glass's valence edge passes over one filled level for every 20 anions, which in oxides usually puts it 0.2 to 0.7 eV under the highest, and with nitrogen can put it further. Its conduction edge passes over up to as many empty levels that are spread over fewer than ten atoms.", "run_times": ["r²SCAN and HSE06 on the channel's crystal (8 atoms): 8 s on 16 vCPUs (Intel Xeon).", "melt, quench and vibrations of the glass with PET-MAD, 6 runs (104 atoms): 2,905 to 3,006 s each on 4 vCPUs (AMD EPYC).", "r²SCAN relaxation of the glass in the DFT code, 6 runs (104 atoms): 149 to 583 s each on 16 vCPUs (AMD EPYC, Intel Xeon).", "levels of the glass in the DFT code, once with HSE06 and twice with dielectric-dependent PBE0, 6 runs (104 atoms): 224 to 432 s each on 16 vCPUs (AMD EPYC, Intel Xeon).", "melt and quench of the insulator on the channel with PET-MAD, 10 runs (271 atoms): 618 to 1,566 s each on 16 vCPUs (AMD EPYC, Intel Xeon).", "r²SCAN relaxation of the stack in the DFT code, 10 runs (367 atoms): 210 to 615 s each on 16 vCPUs (AMD EPYC, Intel Xeon)."]}